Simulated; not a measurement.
{"formula": "Be2GeSiP4", "space_group": "I-4", "property": "point defect", "of": {"defect": "Al on Ge's site"}, "method": {"name": "HSE06 supercell at one k-point, with the atoms held where r²SCAN left them after a search in PBEsol, and corrected for its size", "program": "VASP 6.6.1, with our DFT code for the band gap and the permittivities, and pydefect 0.10.1 for the correction", "known_error": "Only two deep acceptors' levels were checked, which were 0.06 and 0.13 eV deeper than measured."}, "notes": ["Charges from +1 to −1 were calculated, in a supercell of 48 atoms whose images lie 9.6 Å apart. There, at one mean-value k-point, away from Γ, VASP relaxed eight defect structures with PBEsol, and then, with r²SCAN, the best at each charge that the defect held. A relaxation stops, often at its first step in the second functional, once it is predicted to gain under 4 meV more in the first or 8 meV in the second, and that gain is counted. One that runs out of steps may have up to 50 meV left. The size correction (after Kumagai and Oba) uses a static permittivity of 10.2 to 10.6 by axis.", "Only the nearest neighbours are listed, so longer bonds may be left out.", "A shallow level's depth isn't the hybrid's own, since the model takes its mass and permittivity from the study in r²SCAN."], "caution": "Some of these results are doubtful; see the notes after them.", "values": {"host_band_gap_eV": 1.58, "stable_charges": [0, -1], "transition_levels": [{"charges": "0/-1", "above_valence_band_eV": 0.06, "below_conduction_band_eV": 1.52, "kind": "shallow acceptor"}]}, "structure": {"cell": {"a": 5.152, "c": 10.293}, "sites": [["Be", "2a", 0, 0, 0], ["Be", "2c", 0, 0.5, 0.25], ["Ge", "2b", 0, 0, 0.5], ["Si", "2d", 0, 0.5, 0.75], ["P", "8g", 0.2306, 0.2437, 0.1274]], "relaxed_in": "r²SCAN", "starting_structure": "a calculated one from the Open Quantum Materials Database"}, "ground_state": {"method": "r²SCAN", "program": "our DFT code", "energy_above_hull_meV_per_atom": 0, "magnetic_order": "none"}, "notes_on_the_results": {"notes": ["VASP then ran HSE06 on two of the defect's structures and on the perfect cell, with the atoms held. Those are the states that were stable in r²SCAN or might become so, and the hybrid hasn't tested any other charge. The valence-band top is the perfect cell's highest level, moved by r²SCAN's step from its k-point to the true top, and the gap of 1.6 eV is HSE06's by our DFT code.", "As the Fermi level rises through the gap, the defect's charge goes from 0 to −1. (0/−1) is shallow: no deeper state of its hole was found, and a hydrogen-like model with a calculated band mass of 0.48 free-electron masses binds it by roughly 0.062 eV. No positive state was found to be stable in the gap.", "Counting from the valence-band top, the study from r²SCAN's energies, in the same gap, has (0/−1) shallow, about 0.062 eV from the valence-band top by a hydrogen-like model.", "At a charge of −1, it has 4 P at 2.33 Å, where Ge had 4 P at 2.32 Å.", "In HSE06 some of the charge is in a band at a charge of 0, so that state is left out.", "These further numbers aren't settled. A state at a charge of 0 isn't counted, since some of the charge is in a band. If it is counted, then by HSE06's own states, at 0 and −1, (0/−1) lies 0.26 eV above the valence-band top. The energy of so spread a hole depends on the cell. At its one k-point, the perfect crystal's highest filled level lies 0.20 eV below the valence-band top, and the hole gains up to 0.16 eV by exchange with itself.", "The remaining notes are on the crystal's structure and ground state.", "At its size, the gap in r²SCAN is typically 20 to 40% too narrow, by our tests, and can be under half the real one."]}, "run_times": {"this_property": ["Our DFT code, r²SCAN single point (8 atoms, 75 k-points): 7 s on 4 vCPUs (AMD EPYC).", "Our DFT code, HSE06 single point with band energies (8 atoms, 128 k-points, bands at 2 k-points): 36 s on 16 vCPUs (AMD EPYC).", "Our DFT code, r²SCAN single point with band energies (8 atoms, 128 k-points, bands at 4 k-points): 7 s on 4 vCPUs (AMD EPYC).", "Our DFT code, r²SCAN DFPT Γ-point phonons, permittivity and Born charges with their ground state (8 atoms, 128 k-points, 432-point k-mesh for the density and further k-points of its own for the field's response): 24 s on 16 vCPUs (AMD EPYC).", "pydefect, finite-size charge corrections, 8 runs: 2 to 3 s each on 4 vCPUs, summing to 17 s.", "Its runs, timed or not, include those on the perfect crystal, and the semilocal search for the defect's structures."]}}